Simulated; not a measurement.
{"formula": "Na3UNp2N6", "space_group": "C2/m", "property": "Bader charges", "method": {"name": "r²SCAN, with Bader's analysis of the density", "program": "our DFT code", "known_error": "In our tests on over 100 crystals, our DFT code's and VASP's mean charges of an element differed by 0.01 e in the median, and by about 0.3 e at most, in perchlorates, where our DFT code's match a calculation with all the electrons."}, "notes": ["A Bader charge is not an oxidation state: in a salt it's usually smaller, and in an alloy it also counts how the atoms share the space.", "Our own script averages the atoms' charges, and gives any maximum of the density on a bond between two like atoms of a non-metal or metalloid to those atoms.", "The values leave out spin–orbit coupling.", "The remaining notes are on the crystal's structure and ground state.", "A partly filled 5f shell has several states in r²SCAN, and a calculation can end in one that is up to 0.1 eV per atom above the lowest, with another gap and another ranking of the magnetic orders. In our tests, r²SCAN's volumes for metals with moments on uranium, plutonium or americium ran from 6% too small to 15% too large. In our tests against measurement, r²SCAN bound U₂N₃ too strongly, by 0.12 to 0.15 eV per atom, though it had UN's formation energy right.", "The ground state's moments on neptunium are the spins alone, without the orbital moments that spin–orbit coupling brings. The real moments on neptunium, and their order, may be quite different, and in many such metals they vanish.", "r²SCAN puts the filled 5f levels of neptunium too high and the empty ones too low, so the real gap may be much wider than r²SCAN's.", "r²SCAN can choose the wrong magnetic order, or give one to a crystal that really has none."], "caution": "The crystal's structure or ground state is in some doubt; see the notes after the results.", "structure": {"cell": {"a": 6.124, "b": 10.427, "c": 5.998, "beta": 110.93}, "sites": [["Na", "2a", 0, 0, 0], ["Na", "4g", 0, 0.3347, 0], ["U", "2d", 0, 0.5, 0.5], ["Np", "4h", 0, 0.167, 0.5], ["N", "4i", 0.2351, 0, 0.6812], ["N", "8j", 0.2201, 0.3385, 0.6847]], "relaxed_in": "r²SCAN", "starting_structure": "a calculated one from the Alexandria database"}, "values": {"mean_charges_e": {"Na": 0.84, "U": 2.44, "Np": 2.17, "N": -1.55}, "mean_basin_volumes_Å3": {"Na": 9.1, "U": 15.9, "Np": 17.2, "N": 16.9}}, "ground_state": {"method": "r²SCAN", "program": "our DFT code", "energy_above_hull_meV_per_atom": 22, "magnetic_order": "ferromagnetic", "kind_of_order_is_decided_in_this_method": false}, "notes_on_the_results": {"notes": ["The remaining notes are on the crystal's structure and ground state.", "The magnetic order is undecided, since the lowest states are too close to rank with confidence."]}, "run_times": {"this_property": ["Our DFT code, r²SCAN single point with Bader charges (12 atoms, 576 k-points, spin-polarised): 8.0 min on 16 vCPUs (Intel Xeon)."]}}